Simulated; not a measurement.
{"formula": "Sc6PdGa3", "space_group": "P2_1/m", "property": "magnetic ground state among collinear orders", "method": {"name": "r²SCAN", "program": "dft", "known_error": "On metals with no moment on V to Ni or in an f shell in our tests, it told rightly whether a magnet has a net moment or is an antiferromagnet in 4 of 7, gave moments to 7 of 18 that have no magnetic order, and made weak magnets' moments several times too large. Its competing phases and elements may have used any of our builds. Put on one zero, their energies agreed within 0.13 meV per atom in nine of ten, but about one magnetic run in fifty ended in another state."}, "notes": ["The moments are spins alone, and a site's is that within a sphere whose radius is about 0.4 of its atom's shortest bond.", "A label such as Sc1 counts that element's sites, in the structure's order.", "The polarisation is averaged over about 0.1 eV.", "r²SCAN can give a metal moments that are too large, or that the real one lacks, and can choose the wrong order."], "caution": "Some of these results are doubtful; see the notes after them.", "values": {"magnetic_order": "ferromagnetic", "kind_of_order_is_decided_in_this_method": false, "net_moment_μB_per_formula_unit": 1.57, "magnetisation_T": 0.093, "site_moments_μB": {"Sc1": 0.18, "Sc3": 0.41, "Sc4": 0.16, "Sc5": 0.1, "Sc6": 0.09, "Pd": 0.04, "Ga2": -0.05}, "spin_polarisation_at_fermi_level_percent": 7, "list_of_orders": [{"order": "parallel spins", "energy_meV_per_magnetic_atom": 0}, {"order": "spins opposed in none of the Sc3–Sc3 pairs at 4.23 Å and 1/3 of the Sc3–Sc4 pairs at 7.36 Å", "energy_meV_per_magnetic_atom": 1.0}, {"order": "another order (0.4 μB on only 1/3 of the Sc)", "energy_meV_per_magnetic_atom": 6.3}]}, "structure": {"cell": {"a": 8.423, "b": 4.741, "c": 10.332, "beta": 107.91}, "sites": [["Sc", "2e", 0.041, 0.25, 0.4115], ["Sc", "2e", 0.2568, 0.25, 0.9979], ["Sc", "2e", 0.3662, 0.25, 0.3323], ["Sc", "2e", 0.3992, 0.25, 0.6276], ["Sc", "2e", 0.6595, 0.25, 0.1894], ["Sc", "2e", 0.844, 0.25, 0.8263], ["Pd", "2e", 0.5537, 0.25, 0.9005], ["Ga", "2e", 0.1195, 0.25, 0.7117], ["Ga", "2e", 0.7184, 0.25, 0.5268], ["Ga", "2e", 0.9729, 0.25, 0.1175]], "relaxed_in": "r²SCAN", "starting_structure": "a calculated one from the Alexandria database"}, "ground_state": {"method": "r²SCAN", "program": "dft", "energy_above_hull_meV_per_atom": 101}, "notes_on_the_results": {"notes": ["By their coarse meshes of k-points, the list's energies can be several meV off.", "The magnetic order is undecided, since the lowest states are too close to rank with confidence. One of them has opposed spins and no net moment, and the values are for another.", "This is the lowest state found from 44 collinear starts. The list's distances and energies, per magnetic atom, are from rougher runs with fewer k-points, on the structure relaxed from parallel spins. With the full k-points, and relaxed only where that promised a gain, the best other state lies 0.4 meV per magnetic atom higher. Most of the moment lies outside the spheres of the atoms that count as magnetic, so these energies aren't couplings between those atoms' spins. The list leaves out further states, from +28 up. The atoms that count as magnetic here are 1/6 of the Sc."]}}